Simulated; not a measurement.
{"formula": "ZnCr2Se4", "space_group": "Fd-3m", "property": "each d shell's own U and V, and the gap and moments with them", "method": {"name": "linear response for U and V in r²SCAN, starting from the crystal as relaxed in r²SCAN", "program": "dft", "settings": {"element": "Cr"}, "run_in": "r²SCAN+U+V", "as_run": ["The DFT code calculated U and V by linear response in r²SCAN, from small finite shifts of the levels, in the ground state's magnetic order and with no atom moved, and repeated that until they were self-consistent."], "by_quantity": ["band gap, spin moment of Cr: r²SCAN with its own U and V"], "in_general": "U, the repulsion within a d shell, and V, that with the ligands' p shells, come from their occupations' response to shifted levels, self-consistently in r²SCAN, on the ground state's structure and magnetic order. A U belongs to its functional and orbitals, here the 2+ ions'. Gaps missed measured ones by 0.4 eV on average in chlorides, bromides and chalcogenides, and 1 in oxides. MnF₂'s is over 3 eV too narrow. The DFT code calculates the states, their responses and each U and V. Our own scripts take means, gaps and orbitals' shares from its outputs, and the middle of any V that it gives only as a range.", "caveats": ["U and V are calculated, but the orbitals on which they act were chosen here partly for giving gaps nearer to some measured ones, perhaps including this crystal's."]}, "notes": ["The DFT code calculated U and V by linear response in r²SCAN, from small finite shifts of the levels, in the ground state's magnetic order and with no atom moved, and repeated that until they were self-consistent."], "structure": {"origin_choice": 2, "cell": {"a": 10.536}, "sites": [["Zn", "8a", 0.125, 0.125, 0.125], ["Cr", "16d", 0.5, 0.5, 0.5], ["Se", "32e", 0.2594, 0.2594, 0.2594]], "relaxed_in": "r²SCAN", "starting_structure": "a calculated one from the Materials Project"}, "values": {"mean_U_by_linear_response_in_r²SCAN_in_eV": 5.89, "mean_V_to_the_ligands_by_linear_response_in_r²SCAN_in_eV": 0.39, "band_gap_by_r²SCAN+U+V_in_eV": 0.58, "band_gap_by_r²SCAN+U_with_its_own_U_and_no_V_in_eV": 0.39, "largest_moment_of_an_atom_by_r²SCAN+U+V_in_μB": 3.27}, "notes_on_the_results": {"notes": ["U: Cr 5.89 eV. V: Cr–Se 0.39 eV at 2.54 Å.", "Raising the d levels of one Cr atom drives electrons out of its shell at 0.300 per eV with the potential held, and at 0.112 once the other electrons have responded. U is roughly the difference of those two rates' reciprocals.", "Occupations of the natural d orbitals, out of 1: Cr, 4.30 electrons, majority 0.99 × 3, 0.49 × 2 and minority 0.15 × 2, 0.02 × 3.", "Band gap: U and V give 0.58 eV, the same U alone gives 0.39 eV, and plain r²SCAN gives 0.68 eV.", "Moments within atomic spheres, with U and V, with the same U alone and with neither, in turn: Cr 3.27, 3.32 and 2.92 μB.", "Within 0.3 eV of the k-mesh's band edges, the valence band is 97% Se p, and the conduction band 59% Cr d, 25% Se p and 15% other orbitals. Here d is counted on the 2+ ions' orbitals, and the other orbitals are all the rest, such as s bands and the other cations' empty shells.", "The valence band's top has the majority spin, by 0.26 eV, and the conduction band's bottom has the majority spin, by 0.98 eV."]}, "run_times": {"this_calculation": ["r²SCAN+U+V self-consistent Hubbard parameters by finite-difference linear response in the cell and a supercell, with ground states and bands (112 atoms, 1 k-point, spin-polarised): 8.3 min on 60 vCPUs (AMD EPYC)."]}}